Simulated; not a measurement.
{"formula": "TaRhIrCu", "space_group": "F-43m", "property": "Mössbauer parameters", "of": {"nucleus": "193Ir"}, "method": {"name": "r²SCAN", "program": "dft", "known_error": "In our tests its isomer shifts missed 7 measured ones by 0.12 mm/s on average, of a range of 2.5, but none was in an alloy."}, "notes": ["The parameters are for atoms at rest. They are calculated with harder PAW data than usual. Velocities are for the γ ray of 73 keV.", "The isomer shift is against Ir metal, from the density at the nucleus by a straight line that is fitted to the measured shifts of 7 sites. So few sites make the known error itself unsure, and five of them are complex ions, which we calculated in salts of our own choice.", "The values leave out spin–orbit coupling."], "structure": {"cell": {"a": 6.122}, "sites": [["Ta", "4a", 0, 0, 0], ["Rh", "4c", 0.25, 0.25, 0.25], ["Ir", "4d", 0.75, 0.75, 0.75], ["Cu", "4b", 0.5, 0.5, 0.5]], "relaxed_in": "r²SCAN", "starting_structure": "a calculated one from the Alexandria database"}, "values": {"sites": {"Ir": {"isomer_shift_mm_per_s": 0.49, "quadrupole_splitting_mm_per_s": 0}}}, "ground_state": {"method": "r²SCAN", "program": "dft", "energy_above_hull_meV_per_atom": 26, "magnetic_order": "none"}, "notes_on_the_results": {"notes": ["By Löwdin's projections, Ir's d orbitals hold 8.04 electrons. These counts move charge from anions to cations, so they compare only between sites with like neighbours, and to about 0.03 electron."]}, "run_times": {"this_property": ["r²SCAN single point with electric field gradients, 2 runs (4 atoms, 800 eV cutoff): 90 s (19×19×19 k-mesh) and 3.2 min (26×26×26 k-mesh) on 4 vCPUs (Intel Xeon).", "r²SCAN single point (4 atoms, 15×15×15 k-mesh): 14 s on 4 vCPUs (Intel Xeon).", "Together these used 20 vCPU-minutes."]}}